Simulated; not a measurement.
{"formula": "K2FeGeTe4", "space_group": "I-42m", "property": "magnetic ground state among collinear orders", "method": {"name": "r²SCAN+rVV10", "program": "dft", "known_error": "On insulators without a U in our tests, it told rightly whether a magnet has a net moment or is an antiferromagnet in 124 of 135, missed measured ordered moments by 0.4 μB on average, and gave an order to 9 of 22 that really have none. Its competing phases and elements may have used any of our builds. Put on one zero, their energies agreed within 0.13 meV per atom in nine of ten, but about one magnetic run in fifty ended in another state."}, "notes": ["The moments are spins alone, and a site's is that within a sphere whose radius is about 0.4 of its atom's shortest bond.", "The values with spin–orbit coupling rest on a further run, with no atom moved and the spins started along c. All the others leave it out."], "caution": "Some of these results are doubtful; see the notes after them.", "values": {"magnetic_order": "ferromagnetic", "kind_of_order_is_decided_in_this_method": true, "net_moment_μB_per_formula_unit": 4.0, "magnetisation_T": 0.18, "site_moments_μB": {"Fe": 3.43, "Te": 0.04}, "with_spin_orbit": {"sizes_of_spin_moments_μB": {"Fe": 3.42}, "net_spin_moment_μB_per_formula_unit": 3.99}, "without_it_on_the_same_k_points": {"sizes_of_spin_moments_μB": {"Fe": 3.43}, "net_spin_moment_μB_per_formula_unit": 4.0}, "list_of_orders": [{"order": "parallel spins", "energy_meV_per_magnetic_atom": 0}, {"order": "spins opposed in half of the Fe–Fe pairs at 6.95 Å and none at 7.07 Å", "energy_meV_per_magnetic_atom": 6.5}, {"order": "spins opposed in 1/4 of the Fe–Fe pairs at 6.95 Å and half at 7.07 Å", "energy_meV_per_magnetic_atom": 26}, {"order": "spins opposed in all of the Fe–Fe pairs at 6.95 Å and none at 7.07 Å", "energy_meV_per_magnetic_atom": 26}]}, "structure": {"cell": {"a": 8.484, "c": 7.026}, "sites": [["K", "4c", 0, 0.5, 0], ["Fe", "2a", 0, 0, 0], ["Ge", "2b", 0, 0, 0.5], ["Te", "8i", 0.1644, 0.1644, 0.2526]], "relaxed_in": "r²SCAN+rVV10", "starting_structure": "a calculated one from the Alexandria database"}, "ground_state": {"method": "r²SCAN+rVV10", "program": "dft", "energy_above_hull_meV_per_atom": 20}, "notes_on_the_results": {"notes": ["By their coarse meshes of k-points, the list's energies can be several meV off.", "This is the lowest state found from six collinear starts. The list's distances and energies, per Fe, are from rougher runs with fewer k-points, on the structure to which parallel spins first relaxed. With the two compared states relaxed and with the full k-points, the best other state lies 5.9 meV per Fe higher. The list leaves out further states, from +33 up.", "Parallel spins gain 14.7 meV per Fe by a distortion that changes the crystal's symmetry, to which an opposed order led, and the comparison allows for that.", "A distortion to a lower symmetry shifts atoms by up to 0.02 Å, which is averaged out in the structure that is given.", "Calculated moments can open a gap as narrow as this crystal's in one that is really a metal, as r²SCAN's do in TaSe₂, though a real gap may also be wider."]}}